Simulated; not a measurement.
{"formula": "C14H22Cu3O16S2", "space_group": "P-1", "property": "relaxed structure and formation energy", "method": {"name": "r²SCAN+rVV10", "program": "dft", "known_error": "On molecular and organic crystals with hydrogen in our tests, none with a Hubbard U, it put 14 formation energies 0.1 eV per atom below their measured enthalpies, and made volumes 5% too small, on average. Its competing phases and elements may have used one too. Put on one zero, their energies agreed within 0.13 meV per atom in nine of ten, but about one magnetic run in fifty ended in another state."}, "notes": ["The hull is built from a list of measured and predicted phases of these elements, in the same method. Most of those were relaxed by a learned potential and then loosely by DFT, which in a few left the potential's cell as it was.", "In our tests the cohesive energies of 22 transition metals missed by 0.4 eV per atom on average, and a compound carries its elements' errors in proportion.", "The formation energy leaves out zero-point energy, which matters with so much hydrogen.", "An organic compound can lie far above the hull and still keep, since its bonds change only over high barriers.", "The groups are judged by their atoms' distances, and leave out bonds to metals.", "A label such as Cu1 counts that element's sites, in the structure's order.", "The formation energy is relative to fcc Cu, H₂ molecules, graphite, O₂ molecules and orthorhombic S₈.", "Our list of phases has no other structure of this formula, so none was compared.", "r²SCAN binds monovalent Cu in oxides too weakly against divalent Cu and the metal, by about 0.1 eV for each Cu atom in our test against measurement. So it makes Cu₂O unstable against CuO and Cu, though the real one is stable.", "Its gap is called direct or indirect in the zone of the magnetic cell, which is twice as large as the crystal's primitive cell and folds its bands.", "Without a U, the gap in r²SCAN+rVV10 of a compound with moments on an open d shell can be several times too narrow.", "r²SCAN+rVV10 can choose the wrong magnetic order, or give one to a crystal that really has none."], "values": {"formation_energy_eV_per_atom": -0.659, "energy_above_hull_meV_per_atom": 164, "cohesive_energy_eV_per_atom": 4.58, "band_gap_eV": 1.47, "gap_is_direct": true, "least_direct_gap_eV": 1.47, "density_g_per_cm3": 2.09, "volume_Å3_per_atom": 9.78, "magnetic_order": "antiferromagnetic", "kind_of_order_is_decided_in_this_method": true, "net_moment_μB_per_formula_unit": 0.0, "covalent_groups_of_non_metals_per_formula_unit": {"C2H3O2": 2, "H2O": 4, "C10H6O6S2": 1, "OH": 2}, "dimensions_of_bonding": 1, "is_polar": false, "nearest_neighbours_Å": {"H–O": 0.97, "H–C": 1.08, "C–O": 1.26, "C–C": 1.37, "O–S": 1.45, "Cu–O": 1.93}, "neighbours": {"Cu1": "6 O (4 at 1.96 and 2 at 2.33 Å) [CuO₆ octahedron, uneven bonds, angles 84 to 96°]", "Cu2": "6 O (4 at 1.93 to 1.97, 1 at 2.37 and 1 at 2.69 Å) [1 more O at 3.16 Å]", "H1, H3, H4, H5, H7 and H11": "1 C at 1.08 to 1.09 Å", "H2 and H9": "1 O at 0.98 to 0.99 Å, facing 1 O at 1.66 to 1.70 Å (O–H···O 171 to 172°)", "H6, H8 and H10": "1 O at 0.97 to 0.98 Å, facing 1 O at 1.77 to 1.92 Å (O–H···O 155 to 169°)", "C1": "3 H at 1.09 Å and 1 C at 1.50 Å", "C2": "2 O at 1.26 and 1.27 Å (126° apart) and 1 C at 1.50 Å", "C3, C4 and C5": "1 H at 1.08 Å and 2 C at 1.37 to 1.42 Å (C–C–C 120 to 121°)", "C6": "2 C at 1.37 and 1.43 Å (122° apart) and 1 S at 1.77 Å", "C7": "3 C (1 at 1.42 and 2 at 1.43 Å)", "O1": "1 C at 1.27 Å and 2 Cu at 1.96 and 2.69 Å", "O2, O4 and O7": "1 S at 1.45 to 1.48 Å", "O3": "2 H at 0.97 and 0.99 Å (107° apart) and 1 Cu at 1.97 Å", "O5": "2 H at 0.97 and 0.98 Å (107° apart) and 2 Cu at 2.33 and 2.37 Å (Cu–O–Cu 79°)", "O6": "1 H at 0.98 Å and 3 Cu (2 at 1.96 and 1 at 1.97 Å)", "O8": "1 C at 1.26 Å and 1 Cu at 1.93 Å (C–O–Cu 124°)", "S": "3 O (1 at 1.45, 1 at 1.47 and 1 at 1.48 Å) and 1 C at 1.77 Å"}, "shortest_distances_of_other_pairs_Å": {"Cu–C": 2.84, "Cu–Cu": 2.99}, "lowest_mixture_of_other_formulas": [{"formula": "H2O", "space_group": "R-3", "share_of_atoms": 0.579, "formation_energy_eV_per_atom": -1.067, "structure_is_from": "the Materials Project"}, {"formula": "C", "share_of_atoms": 0.202}, {"formula": "CO2", "space_group": "Pa-3", "share_of_atoms": 0.132, "formation_energy_eV_per_atom": -1.384, "structure_is_from": "the Materials Project"}, {"formula": "Cu3S2", "space_group": "P-42_1m", "share_of_atoms": 0.088, "formation_energy_eV_per_atom": -0.267, "structure_is_by_analogy": true}], "energy_above_that_mixture_meV_per_atom": 164}, "structure": {"cell": {"a": 5.564, "b": 8.831, "c": 11.971, "alpha": 86.23, "beta": 75.62, "gamma": 78.02}, "sites": [["Cu", "1a", 0, 0, 0], ["Cu", "2i", 0.4456, 0.0932, 0.1069], ["H", "2i", 0.0353, 0.9978, 0.3677], ["H", "2i", 0.0476, 0.3172, 0.1681], ["H", "2i", 0.0915, 0.2335, 0.5021], ["H", "2i", 0.1119, 0.2777, 0.7026], ["H", "2i", 0.1497, 0.8131, 0.6287], ["H", "2i", 0.2473, 0.6902, 0.9556], ["H", "2i", 0.299, 0.9664, 0.5647], ["H", "2i", 0.2839, 0.7037, 0.0804], ["H", "2i", 0.2895, 0.182, 0.9271], ["H", "2i", 0.2918, 0.384, 0.1617], ["H", "2i", 0.3292, 0.3623, 0.3396], ["C", "2i", 0.1512, 0.9358, 0.6356], ["C", "2i", 0.206, 0.954, 0.7503], ["C", "2i", 0.2079, 0.3107, 0.5171], ["C", "2i", 0.2205, 0.3339, 0.6302], ["C", "2i", 0.3406, 0.3846, 0.4255], ["C", "2i", 0.3686, 0.4313, 0.6495], ["C", "2i", 0.4917, 0.4876, 0.4426], ["O", "2i", 0.0168, 0.9786, 0.8359], ["O", "2i", 0.2128, 0.3582, 0.8655], ["O", "2i", 0.2266, 0.2886, 0.1712], ["O", "2i", 0.2618, 0.6236, 0.8174], ["O", "2i", 0.2697, 0.7616, 0.0092], ["O", "2i", 0.3104, 0.084, 0.9712], ["O", "2i", 0.3657, 0.5768, 0.1954], ["O", "2i", 0.4349, 0.9389, 0.7537], ["S", "2i", 0.3704, 0.4579, 0.7948]], "relaxed_in": "r²SCAN+rVV10", "before_relaxation": {"source": "a measured one from the Crystallography Open Database", "space_group": "P-1", "cell": {"a": 5.604, "b": 8.981, "c": 12.119, "alpha": 86.31, "beta": 77.38, "gamma": 77.56}, "sites": [["Cu", "1a", 0, 0, 0], ["Cu", "2i", 0.4494, 0.0972, 0.1015], ["H", "2i", 0.0251, 0.999, 0.3596], ["H", "2i", 0.085, 0.326, 0.155], ["H", "2i", 0.1136, 0.2532, 0.494], ["H", "2i", 0.1302, 0.2885, 0.6803], ["H", "2i", 0.1314, 0.8335, 0.6299], ["H", "2i", 0.24, 0.699, 0.9632], ["H", "2i", 0.2611, 0.9704, 0.5855], ["H", "2i", 0.275, 0.717, 0.0704], ["H", "2i", 0.29, 0.1599, 0.9309], ["H", "2i", 0.307, 0.372, 0.151], ["H", "2i", 0.3357, 0.3729, 0.3482], ["C", "2i", 0.1349, 0.9372, 0.6429], ["C", "2i", 0.1931, 0.9479, 0.7571], ["C", "2i", 0.212, 0.3172, 0.5094], ["C", "2i", 0.2224, 0.3378, 0.6217], ["C", "2i", 0.3437, 0.3893, 0.4221], ["C", "2i", 0.3683, 0.4304, 0.6449], ["C", "2i", 0.4926, 0.4891, 0.4431], ["O", "2i", 0.0093, 0.9747, 0.8394], ["O", "2i", 0.2225, 0.3471, 0.8526], ["O", "2i", 0.2391, 0.2954, 0.1531], ["O", "2i", 0.257, 0.6094, 0.8162], ["O", "2i", 0.2605, 0.7601, 0.0079], ["O", "2i", 0.3095, 0.081, 0.9695], ["O", "2i", 0.3702, 0.5829, 0.1985], ["O", "2i", 0.4192, 0.9257, 0.7625], ["S", "2i", 0.3706, 0.4498, 0.7896]]}}, "measured": ["Measured at 295 K: a = 5.604 Å, b = 8.981 Å, c = 12.119 Å, α = 86.31°, β = 77.38° and γ = 77.56° (Kong et al., Acta Crystallographica C, 2006; COD 2015712). The relaxed volume is 4.1% smaller. In the measured cell, the relaxed fractional coordinates put every atom but H within 0.23 Å of its measured place, and every H within 0.30 Å. A measured place of H is often rough, above all where it was found with X-rays, which hardly see H and put it too near the atom that it is bonded to."], "notes_on_the_results": {"notes": ["DFT reaches this structure both by itself and after a learned potential has taken the relaxation's first steps. No distortion of lower symmetry was looked for, except any that an order of spins or orbitals brings, so the crystal may be unstable against one.", "Through its 6 O, Cu1 shares edges with 4 Cu. Through its 6 O, Cu2 shares edges with 3 Cu. Through its 3 O, S shares no corner. That count leaves out C.", "The strongest bonds, judged by their lengths, form chains and separate C₁₀H₆O₆S₂ groups, and the shortest contact between those is H–O at 1.66 Å. Between atoms other than H it is O–O at 2.64 Å."]}, "run_times": {"relaxation_and_ground_state": ["The learned potential PET-MAD, first guess at the structure, which DFT may not use (57 atoms): 28 s on 4 vCPUs (AMD EPYC).", "r²SCAN+rVV10 single point, 27 runs: from 11 s (57 atoms, 24 k-points, light settings) to 48 s (114 atoms, 12 k-points, spin-polarised, light settings) on 16 vCPUs (AMD EPYC), summing to 13 min.", "r²SCAN+rVV10 relaxation, 6 runs (spin-polarised): from 40 s (57 atoms, 18 k-points, 13 steps) to 3.2 min (114 atoms, 48 k-points, 2 steps) on 16 vCPUs (AMD EPYC), summing to 9.1 min.", "r²SCAN+rVV10 single point with band energies, 2 runs (114 atoms, 48 k-points, spin-polarised): 2.6 min (bands at 46 k-points) and 4.7 min (bands at 78 k-points) on 16 vCPUs (AMD EPYC).", "Together these used 7.8 vCPU-hours."]}}